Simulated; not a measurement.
{"formula": "BaPuAu2Sn2", "space_group": "P-3m1", "property": "band gap", "method": {"name": "HSE06, without phonons or spin–orbit coupling", "program": "dft", "known_error": "In our tests HSE06 closed several narrow gaps, of up to 0.3 eV, and an optical one of 0.75 eV. A zero can also be false where the real crystal has a lower symmetry."}, "notes": ["The remaining notes are on the crystal's structure and ground state.", "A partly filled 5f shell has several states in r²SCAN, and a calculation can end in one that is up to 0.1 eV per atom above the lowest, with another gap and another ranking of the magnetic orders. In our tests, r²SCAN's volumes for metals with moments on plutonium ran from 6% too small to 10% too large.", "The ground state's moments on plutonium are the spins alone, without the orbital moments that spin–orbit coupling brings. The real moments on plutonium, and their order, may be quite different, and in many such metals they vanish.", "DFT can miss strong correlation in the 5f bands of plutonium, so the real states at the Fermi level may be quite different.", "r²SCAN can give a metal moments that are too large, or that the real one lacks, and can choose the wrong order."], "structure": {"cell": {"a": 4.824, "c": 8.261}, "sites": [["Ba", "1a", 0, 0, 0], ["Pu", "1b", 0, 0, 0.5], ["Au", "2d", "1/3", "2/3", 0.3047], ["Sn", "2d", "1/3", "2/3", 0.7065]], "relaxed_in": "r²SCAN", "starting_structure": "a calculated one from the Alexandria database"}, "values": {"band_gap_eV": 0.0}, "ground_state": {"method": "r²SCAN", "program": "dft", "energy_above_hull_meV_per_atom": 0, "band_gap_eV": 0.0, "band_gap_with_spin_orbit_eV": 0.0, "magnetic_order": "antiferromagnetic"}, "run_times": {"this_property": ["HSE06 single point with band energies (12 atoms, 54 k-points, bands at 13 k-points, spin-polarised): 47 min on 16 vCPUs (Intel Xeon).", "HSE06 single point with band energies (12 atoms, 54 k-points, bands at 13 k-points, spin-polarised): 37 min on 32 vCPUs (Intel Xeon).", "PBEsol+U single point, 3 runs (12 atoms, 12 k-points, spin-polarised): 20 to 39 s each on 4 vCPUs (Intel Xeon), summing to 82 s.", "PBEsol+U search for the lowest filling of the orbitals (12 atoms, 12 k-points, spin-polarised, light settings): 40 s on 4 vCPUs (Intel Xeon).", "Together these used 33 vCPU-hours."]}}